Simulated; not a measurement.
{"formula": "Cs2Pu2F7", "space_group": "Cmmm", "property": "magnetic ground state among collinear orders", "method": {"name": "r²SCAN+U (U = 1 eV on Pu)", "program": "dft", "known_error": "Our tests don't give its error for the magnetic order of a compound of Np or Pu, and it can choose the wrong order, or give one to a crystal that really has none."}, "notes": ["The moments are spins alone, and a site's is that within a sphere whose radius is about 0.4 of its atom's shortest bond.", "The values with spin–orbit coupling rest on a further run, with no atom moved and the spins started along c. All the others leave it out. A small change in an actinide's spin doesn't show that the coupling matters little.", "The polarisation is averaged over about 0.1 eV.", "The moments on plutonium are the spins alone, without the orbital moment, which opposes the spin and is usually as large or larger. The real moments on plutonium, and their order, may be quite different, and in many such metals they vanish. With five 5f electrons plutonium's real moment is about 1 μB at most, and with six it is zero, so a larger spin here doesn't mean a larger real moment."], "caution": "Some of these results are doubtful; see the notes after them.", "values": {"magnetic_order": "ferromagnetic", "kind_of_order_is_decided_in_this_method": false, "net_moment_μB_per_formula_unit": 10.99, "magnetisation_T": 0.54, "site_moments_μB": {"Pu": 4.83}, "spin_polarisation_at_fermi_level_percent": 97, "with_spin_orbit": {"sizes_of_spin_moments_μB": {"Pu": 4.66}, "net_spin_moment_μB_per_formula_unit": 10.71}, "without_it_on_the_same_k_points": {"sizes_of_spin_moments_μB": {"Pu": 4.84}, "net_spin_moment_μB_per_formula_unit": 10.98}, "list_of_orders": [{"order": "parallel spins", "energy_meV_per_magnetic_atom": 0}, {"order": "spins opposed in none of the Pu–Pu pairs at 3.97 Å, none at 4.00 Å, none at 4.85 Å and all at 6.76 Å", "energy_meV_per_magnetic_atom": 0.4}, {"order": "spins opposed in all of the Pu–Pu pairs at 3.97 Å, none at 4.00 Å, all at 4.85 Å and none at 6.76 Å", "energy_meV_per_magnetic_atom": 9.8}, {"order": "spins opposed in all of the Pu–Pu pairs at 3.97 Å, none at 4.00 Å, all at 4.85 Å and all at 6.76 Å", "energy_meV_per_magnetic_atom": 10.3}]}, "structure": {"cell": {"a": 7.95, "b": 8.816, "c": 6.76}, "sites": [["Cs", "4g", 0.2609, 0, 0], ["Pu", "4j", 0, 0.2252, 0.5], ["F", "2c", 0.5, 0, 0.5], ["F", "4k", 0, 0, 0.2928], ["F", "8m", 0.25, 0.25, 0.294]], "relaxed_in": "r²SCAN+U (U = 1 eV on Pu)", "starting_structure": "a calculated one from the Alexandria database"}, "ground_state": {"method": "r²SCAN+U", "program": "dft", "energy_above_hull_meV_per_atom": 62}, "notes_on_the_results": {"notes": ["By their coarse meshes of k-points, the list's energies can be several meV off.", "The lowest calculated mixture of competing phases rests on the fitted energy of Pu, with which that metal's compounds can be off by 1 eV for each of its atoms. Alloys and other metal-rich compounds of Pu are left out in r²SCAN+U, and one of them might lower the mixture.", "The magnetic order is undecided, since the lowest states are too close to rank with confidence. One of them has opposed spins and no net moment, and the values are for another. The pairs that F bridges at over 140° are Pu–F–Pu at 4.85 Å (180°).", "This is the lowest state found from 12 collinear starts. The list's distances and energies, per Pu, are from rougher runs with fewer k-points, on the structure relaxed from parallel spins. With the full k-points, and relaxed only where that promised a gain, the best other state lies 1.1 meV per Pu higher. The list leaves out further states, from +12.1 up.", "The electrons with a U may settle in several states, and this is the lowest that a search found in this cell. A run that starts from free atoms' orbitals, with high parallel spins, ends instead in another metallic state. That lies 19 meV per atom above the lowest state that a search of the orbitals finds, with both on a starting guess that a learned potential had relaxed and DFT hadn't.", "It isn't a half-metal: the minority spin has a gap of 6.55 eV, but the Fermi level lies 0.09 eV above it.", "The crystal comes out as a metal with its U, which suits insulators: a U favours moments, and an order of charges or orbitals that would open a gap can be missed."]}}